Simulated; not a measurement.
{"formula": "Si2Se", "space_group": "Cmcm", "property": "point defect", "of": {"defect": "S on Se's site"}, "method": {"name": "HSE06 supercell at one k-point, with the atoms held where r²SCAN+rVV10 left them after a search in PBEsol, and corrected for its size", "program": "VASP 6.6.1, with our DFT code for the band gap and the permittivities, and pydefect 0.10.1 for the correction", "known_error": "This sort of defect wasn't checked systematically, but donors' levels deeper than 0.1 eV were 0.3 eV from measured ones on average, and anion vacancies' 0.5 eV; those tests had no host whose gap r²SCAN closes."}, "notes": ["VASP then ran HSE06 on one of the defect's structures and on the perfect cell, with the atoms held. Those are the states that were stable in r²SCAN or might become so, and the hybrid hasn't tested any other charge. The valence-band top is the perfect cell's highest level, moved by r²SCAN's step from its k-point to the true top, and the gap of 0.5 eV is HSE06's by our DFT code.", "An electron that might trap itself beside it wasn't sought. Only the nearest neighbours are listed, so longer bonds may be left out."], "caution": "Some of these results are doubtful; see the notes after them.", "structure": {"cell": {"a": 3.909, "b": 19.45, "c": 3.606}, "sites": [["Si", "4c", 0, 0.0371, 0.25], ["Si", "4c", 0, 0.6048, 0.25], ["Se", "4c", 0, 0.3201, 0.25]], "relaxed_in": "r²SCAN+rVV10", "starting_structure": "a calculated one from the Alexandria database"}, "values": {"host_band_gap_eV": 0.5, "stable_charges": [0], "transition_levels": []}, "ground_state": {"method": "r²SCAN+rVV10", "program": "our DFT code", "energy_above_hull_meV_per_atom": 53, "magnetic_order": "none"}, "notes_on_the_results": {"notes": ["Charges from +2 to −2 were calculated, in a supercell of 54 atoms whose images lie 10.8 Å apart. There, at one mean-value k-point, away from Γ, VASP relaxed 14 defect structures with PBEsol, and then, with r²SCAN+rVV10, the best at each charge that the defect held. A relaxation stops, often at its first step in the second functional, once it is predicted to gain under 4 meV more in the first or 8 meV in the second, and that gain is counted. One that runs out of steps may have up to 50 meV left. The size correction (after Kumagai and Oba) uses a static permittivity of 7.0 to 10.6 by axis, from our DFT code's perturbation theory with r²SCAN. That functional gives this crystal a direct gap of only 0.07 eV, so the permittivity is a rough one, from a coarse k-mesh that avoids the points of high symmetry.", "The defect is neutral at every Fermi level, with no level found in the gap. No positive state was found to be stable in the gap. No negative state was found to be stable in the gap.", "Counting from the valence-band top, the study from r²SCAN+rVV10's energies, in the same gap, has no level in the gap.", "At a charge of 0, it has 2 Si at 2.18 Å, where Se had 2 Si at 2.32 Å.", "In r²SCAN+rVV10 the crystal's bands meet or nearly do, so its step to the valence-band top is rough.", "The remaining notes are on the crystal's structure and ground state.", "The ground state's bands, in r²SCAN+rVV10, touch or overlap only slightly, and that functional can close a real gap."]}, "run_times": {"this_property": ["Our DFT code, r²SCAN single point, 2 runs (6 atoms): 5 s (80 k-points) and 9 s (640 k-points) on 4 vCPUs (AMD EPYC).", "Our DFT code, r²SCAN single point with band energies (6 atoms, 320 k-points, bands at 288 k-points): 5 s on 16 vCPUs (AMD EPYC).", "Our DFT code, r²SCAN single point with band energies (6 atoms, 320 k-points, bands at 4 k-points): 6 s on 4 vCPUs (AMD EPYC).", "Our DFT code, HSE06 single point with band energies, 2 runs (6 atoms, 100 k-points): 16 s (bands at 1 k-point) and 37 s (bands at 4 k-points) on 16 vCPUs (AMD EPYC).", "Our DFT code, r²SCAN single point with band energies (6 atoms, 160 k-points, bands at 4 k-points): 11 s on 4 vCPUs (Intel Xeon Platinum 8124M).", "Our DFT code, r²SCAN DFPT permittivity and Born charges with their ground state (6 atoms, 60 k-points): 2.5 min on 4 vCPUs (Intel Xeon 6975P-C).", "Our DFT code, r²SCAN DFPT Γ-point phonons with their ground state (6 atoms, 60 k-points): 5.3 min on 4 vCPUs (Intel Xeon Platinum 8488C).", "pydefect, finite-size charge corrections, 11 runs: 3 to 4 s each on 4 vCPUs (Intel Xeon), summing to 38 s.", "Its runs, timed or not, include those on the perfect crystal, and the semilocal search for the defect's structures."]}}